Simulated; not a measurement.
{"formula": "C9H7ClN2S2", "space_group": "P2_1", "property": "band gap", "method": {"name": "HSE06, without phonons or spin–orbit coupling, but for the values that name the coupling", "program": "dft", "known_error": ""}, "notes": ["HSE06's band edges were sought on its k-mesh, at points where the ground state's bands lie at or near their edges, and where its own levels pointed to a narrower gap. So a place that symmetry doesn't fix is usually taken from those bands, and is only rough.", "Coordinates of k are in the reciprocal axes of the conventional cell."], "values": {"band_gap_eV": 2.47, "gap_type": "indirect, but nearly direct", "valence_top_at": "near k = (0.44, 0, −0.21)", "conduction_bottom_at": "zone-boundary point k = (0.5, 0, 0)", "least_direct_gap_eV": 2.49, "least_direct_gap_at": "zone-boundary point k = (0.5, 0, 0)", "band_gap_with_spin_orbit_eV": 2.47}, "structure": {"cell": {"a": 3.802, "b": 22.771, "c": 5.917, "beta": 102.98}, "sites": [["C", "2a", 0.0102, 0, 0.2033], ["C", "2a", 0.2625, 0.0865, 0.1967], ["C", "2a", 0.2683, 0.4357, 0.0753], ["C", "2a", 0.291, 0.0842, 0.4321], ["C", "2a", 0.2653, 0.8092, 0.5946], ["C", "2a", 0.2855, 0.7837, 0.8073], ["C", "2a", 0.4407, 0.3818, 0.1556], ["C", "2a", 0.4562, 0.1277, 0.6121], ["C", "2a", 0.4225, 0.8654, 0.6166], ["H", "2a", 0.139, 0.7883, 0.4326], ["H", "2a", 0.2398, 0.4674, 0.2086], ["H", "2a", 0.255, 0.1477, 0.6945], ["H", "2a", 0.3674, 0.1225, 0.1119], ["H", "2a", 0.3392, 0.6071, 0.2509], ["H", "2a", 0.4379, 0.8936, 0.4716], ["H", "2a", 0.4173, 0.6627, 0.4678], ["N", "2a", 0.1047, 0.0401, 0.0684], ["N", "2a", 0.1547, 0.447, 0.8568], ["S", "2a", 0.1144, 0.0184, 0.4959], ["S", "2a", 0.5052, 0.3271, 0.9649], ["Cl", "2a", 0.1271, 0.7158, 0.8563]], "relaxed_in": "r²SCAN+rVV10", "starting_structure": "a measured one from the Crystallography Open Database"}, "ground_state": {"method": "r²SCAN+rVV10", "program": "dft", "energy_above_hull_meV_per_atom": 323, "band_gap_eV": 1.86, "magnetic_order": "none"}, "notes_on_the_results": {"notes": ["At their nearest, the two edges' k-points lie 0.27 Å⁻¹ apart.", "Spin–orbit coupling doesn't change the gap in r²SCAN on this structure, and so is taken not to change HSE06's.", "The remaining notes are on the crystal's structure and ground state.", "Its volume ends 7% smaller than in the measured structure from which it began. The calculation leaves out thermal and zero-point expansion."]}, "run_times": {"this_property": ["HSE06 single point with band energies (42 atoms, 21 k-points, bands at 8 k-points): 24 s on 32 vCPUs (AMD EPYC).", "r²SCAN single point (42 atoms, 21 k-points): 31 s on 4 vCPUs (Intel Xeon).", "r²SCAN single point (42 atoms, 80 k-points): 22 s on 16 vCPUs (AMD EPYC).", "r²SCAN single point with band energies, 3 runs (42 atoms, 21 k-points): from 15 s (bands at 22 k-points) to 27 s (bands at 92 k-points) on 16 vCPUs, summing to 59 s.", "r²SCAN+SOC single point with band energies (42 atoms, 21 k-points, with a search for the band edges over many further k-points): 94 s on 16 vCPUs (AMD EPYC).", "Together these used 62 vCPU-minutes.", "Of these, the runs added for a study of the band edges with spin–orbit coupling (methods run: r²SCAN, r²SCAN+SOC) used 49 vCPU-minutes.", "A calculation may also rest on runs that weren't added for it."]}}